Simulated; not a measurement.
{"series": "Capture at the levels of Sn_Hf–O_i in monoclinic HfO₂", "what_changes": "the charge", "about": "These values are gathered from the members' own records, and the series may have further members that aren't given here. A pair of members is compared in the methods that have both. The methods disagree on it if two put it in opposite orders, each by more than any stated margin, and it's otherwise too close to tell if one is within that margin. Signs are counted likewise. A percentage is null where the mean size is within the margin. Agreement between methods doesn't show that they're right.", "quantities": [{"quantity": "the level above the valence band, in eV", "methods_and_checks": ["DFT, in supercells of 120 to 224 sites, with the screened hybrid HSE06, r²SCAN with 1/ε∞ of exact exchange (DD-r²SCAN), the middle-range hybrid HISS and plain r²SCAN. Each has its own band edges and its own curves, along the line between the two charges' minima. A small v is a vacancy. HSE06's levels passed their lab check, missing 55 measured ones, mostly in Si, Ge and GaN, by 0.13 eV on average (10% of the gap), while HISS's and r²SCAN's failed it. HSE06's differences within a host missed by 0.14 eV, nearly their own mean size, its only three in oxides were about 0.4 eV too shallow, and no gate oxide or silicon nitride was checked."], "members": [{"member": "(+2/+1)", "note": "Its own record has further notes.", "HSE06": 0.94, "DD-r²SCAN": 1.22, "HISS": 1.46, "r²SCAN": 0.02}, {"member": "(-1/-2)", "note": "-1 is never the stable charge.", "HSE06": 2.05, "DD-r²SCAN": 2.52, "HISS": 2.57, "r²SCAN": 1.33}], "agreement": {"margin": 0.03, "all methods": {"on_each_member's_sign": {"disagree": 0}, "on_each_pair's_order": {"disagree": 0}}, "DD-r²SCAN against HSE06": {"on_each_member's_sign": {"disagree": 0}, "on_each_pair's_order": {"disagree": 0}, "mean_difference": 0.375, "mean_absolute_difference_as_percent_of_the_mean_size": 25.1, "mean_absolute_difference_in_changes_between_members_as_percent_of_their_mean_size": 17.1}, "HISS against HSE06": {"on_each_member's_sign": {"disagree": 0}, "on_each_pair's_order": {"disagree": 0}, "mean_difference": 0.52, "mean_absolute_difference_as_percent_of_the_mean_size": 34.8, "mean_absolute_difference_in_changes_between_members_as_percent_of_their_mean_size": 0.0}, "r²SCAN against HSE06": {"on_each_member's_sign": {"disagree": 0}, "on_each_pair's_order": {"disagree": 0}, "mean_difference": -0.82, "mean_absolute_difference_as_percent_of_the_mean_size": 54.8, "mean_absolute_difference_in_changes_between_members_as_percent_of_their_mean_size": 18.0}}}, {"quantity": "the mean of the two charges' relaxation energies, in eV", "methods_and_checks": ["DFT, in supercells of 120 to 224 sites, with the screened hybrid HSE06, r²SCAN with 1/ε∞ of exact exchange (DD-r²SCAN), the middle-range hybrid HISS and plain r²SCAN. Each has its own band edges and its own curves, along the line between the two charges' minima. A small v is a vacancy. These missed their lab check: 20 in HSE06, mostly in GaN, were too large by 0.17 eV on average (53% of their mean), as an offset and not a factor, though changes within a host were good to 28%."], "members": [{"member": "(+2/+1)", "note": "Its own record has further notes. In r²SCAN the relaxation energy of Sn_Hf–O_i(+2) is from a calculated point that the curves leave out, where the carrier has partly spread.", "HSE06": 2.83, "DD-r²SCAN": 2.94, "HISS": 3.42}, {"member": "(-1/-2)", "note": "-1 is never the stable charge. r²SCAN's rests on an extended curve.", "HSE06": 1.73, "DD-r²SCAN": 1.8, "HISS": 1.89, "r²SCAN": 1.53}]}, {"quantity": "the classical barrier to capturing an electron, in eV, where the level is in the gap and the curves give one under 2.5", "methods_and_checks": ["DFT, in supercells of 120 to 224 sites, with the screened hybrid HSE06, r²SCAN with 1/ε∞ of exact exchange (DD-r²SCAN), the middle-range hybrid HISS and plain r²SCAN. Each has its own band edges and its own curves, along the line between the two charges' minima. A small v is a vacancy. These missed their lab check: half of 16 in HSE06 were 0.12 to 2.3 eV where the measured activation energy is under 0.09, so a high one doesn't show that the real capture is slow."], "members": [{"member": "(+2/+1)", "note": "Its own record has further notes. HSE06's, DD-r²SCAN's and r²SCAN's rest on an extended curve.", "HSE06": 0.07}, {"member": "(-1/-2)", "note": "-1 is never the stable charge. r²SCAN's rests on an extended curve."}]}, {"quantity": "the classical barrier to capturing a hole, in eV, where the level is in the gap and the curves give one under 2.5", "methods_and_checks": ["DFT, in supercells of 120 to 224 sites, with the screened hybrid HSE06, r²SCAN with 1/ε∞ of exact exchange (DD-r²SCAN), the middle-range hybrid HISS and plain r²SCAN. Each has its own band edges and its own curves, along the line between the two charges' minima. A small v is a vacancy. These missed their lab check: half of 16 in HSE06 were 0.12 to 2.3 eV where the measured activation energy is under 0.09, so a high one doesn't show that the real capture is slow."], "members": [{"member": "(+2/+1)", "note": "Its own record has further notes."}, {"member": "(-1/-2)", "note": "-1 is never the stable charge. HSE06's, DD-r²SCAN's, HISS's and r²SCAN's rest on an extended curve.", "HSE06": 0.08, "r²SCAN": 0.0}]}]}